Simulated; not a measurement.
{"material": "β-Al₁.₂₅Ga₀.₇₅O₃/β-In₀.₂₅Ga₁.₇₅O₃ on β-Al₀.₂₅Ga₁.₇₅O₃(001)", "family": "junctions of β-Ga₂O₃'s alloys", "design": {"substrate": "beta-Al0.25Ga1.75O3", "face": "001", "first": "beta-Al1.25Ga0.75O3", "second": "beta-In0.25Ga1.75O3"}, "junction": "β-Al₁.₂₅Ga₀.₇₅O₃/β-In₀.₂₅Ga₁.₇₅O₃ on β-Al₀.₂₅Ga₁.₇₅O₃(001)", "structure": "β-gallia", "substrate": "β-Al₀.₂₅Ga₁.₇₅O₃", "face": "(001)", "method": {"program": "dft", "version": "0.2.0 for most permittivities and relaxations of superlattices", "settings": "PAW at 520 eV. Each layer is relaxed in r²SCAN as a strained bulk crystal. Its band edges are those of a dielectric-dependent hybrid, which is PBE0 with its share of exact exchange set once to the inverse of the layer's electronic permittivity in r²SCAN. r²SCAN adds the shifts from a finer k-mesh and from spin–orbit coupling. The potentials at the atoms of an r²SCAN superlattice line up the two layers, whose middles are held while the interfaces relax, and the barriers are the mean of its two interfaces'."}, "check_against_measurements": {"summary": "The barrier for electrons was compared with 10 measured junctions of β-(Al,Ga)₂O₃ on β-Ga₂O₃ (Bhuiyan et al., 2020, 2021 and 2023; Wakabayashi et al., 2018), each a valence offset from photoemission plus measured gaps, with up to 52% Al, which was rounded to eighths. Its mean error was 0.07 eV in a value and 0.12 eV in a change between two junctions, but nine of the ten come from one laboratory and are uncertain by 0.15 to 0.2 eV, and four are on (100), which isn't offered here since its calculated value depends by up to 0.2 eV on where the alloy's cell is cut. The barrier for holes, on which the type of alignment rests, failed its check, and the face's effect, alloys with In or more Al, other substrates and the gaps are unchecked.", "properties": {"barrier for electrons": {"bar": "met", "least_change_taken_as_resolved": "0.2 eV"}}, "failed": {"barrier for holes": "an error in a change of 0.133 eV, against a bar of 0.06 and 0.125 for predicting no change"}}, "warnings": "An alloy is one small ordered cell, the interfaces are undoped, and the atoms don't vibrate. Whether a layer could be grown, or would relax its strain, separate or take another structure, is untested.", "definitions": "The barrier for electrons is the second layer's conduction edge less the first's, and that for holes is the first's valence edge less the second's. Of the four methods, the last is the result, and the only one that the check against measurements speaks of. The substrate only sets the lattice in the plane. Strain is positive under tension, against a lattice that in an alloy is interpolated linearly between calculated ones.", "barriers_from_the_first_layer_into_the_second_eV": {"r²SCAN": {"electrons": -1.168, "holes": 0.116}, "HSE06": {"electrons": -1.12, "holes": 0.084}, "dielectric-dependent hybrid": {"electrons": -1.291, "holes": -0.217}, "that hybrid with spin–orbit coupling": {"electrons": -1.291, "holes": -0.217}}, "calculated_alignment": "straddling (type I)", "layers": [{"material": "β-Al₁.₂₅Ga₀.₇₅O₃", "is_an_ordered_model_of_an_alloy": true, "strains_along_the_cell_vectors_in_the_plane_percent": [1.86, 2.2], "principal_strains_in_the_plane_percent": [1.86, 2.2], "strain_along_the_growth_percent": -1.1, "mean_bonds_A": {"Al–O": 1.952, "Al–O in tetrahedra": 1.796, "Ga–O in tetrahedra": 1.849}, "electronic_permittivity_r2scan": 3.27, "share_of_exact_exchange": 0.306, "orbitals_of_the_edges_r2scan": {"valence": {"O 2p": 0.98, "Al 3p": 0.006, "Ga 4p": 0.007}, "conduction": {"O 2s": 0.305, "O 2p": 0.062, "Al 3s": 0.247, "Ga 4s": 0.377}}, "gap_eV": {"r²SCAN": 3.965, "HSE06": 5.086, "dielectric-dependent hybrid": 6.406, "that hybrid with spin–orbit coupling": 6.407}, "structure_before_relaxing_A": {"symbols": ["O", "O", "O", "O", "O", "O", "O", "O", "O", "O", "O", "O", "Al", "Al", "Al", "Al", "Al", "Ga", "Ga", "Ga"], "cell": [[12.198, 0.0, 0.0], [0.0, 3.023, 0.0], [-1.356136, 0.0, 5.455792]], "positions": [[1.863495, 0.0, 0.600137], [7.962495, 1.5115, 0.600137], [5.701681, 0.0, 1.402139], [11.800681, 1.5115, 1.402139], [9.495115, 0.0, 2.384181], [3.396115, 1.5115, 2.384181], [1.34675, 0.0, 3.071611], [7.44575, 1.5115, 3.071611], [5.140183, 0.0, 4.053654], [-0.958817, 1.5115, 4.053654], [8.978369, 0.0, 4.855655], [2.879369, 1.5115, 4.855655], [7.624853, 0.0, 1.713119], [1.525853, 1.5115, 1.713119], [3.217011, 0.0, 3.742673], [9.316011, 1.5115, 3.742673], [10.822172, 0.0, 1.118437], [4.723172, 1.5115, 1.118437], [0.019692, 0.0, 4.337355], [6.118692, 1.5115, 4.337355]]}, "structure_after_relaxing_A": {"symbols": ["O", "O", "O", "O", "O", "O", "O", "O", "O", "O", "O", "O", "Al", "Al", "Al", "Al", "Al", "Ga", "Ga", "Ga"], "cell": [[12.198, 0.0, 0.0], [0.0, 3.023, 0.0], [-1.424619, 0.0, 5.461456]], "positions": [[1.760746, 0.0, 0.641743], [7.90791, 1.5115, 0.625101], [5.767199, 0.0, 1.435273], [11.769643, 1.5115, 1.413314], [9.472149, 0.0, 2.343993], [3.313379, 1.5115, 2.370609], [1.329025, 0.0, 3.079949], [7.474878, 1.5115, 3.093376], [5.020346, 0.0, 4.022249], [-1.068435, 1.5115, 4.027453], [9.02043, 0.0, 4.876323], [2.867001, 1.5115, 4.829412], [7.634719, 0.0, 1.724742], [1.457033, 1.5115, 1.728372], [3.165473, 0.0, 3.724419], [9.287171, 1.5115, 3.753422], [10.83909, 0.0, 1.141029], [4.740585, 1.5115, 1.143721], [-0.067182, 0.0, 4.326753], [6.042652, 1.5115, 4.313305]]}}, {"material": "β-In₀.₂₅Ga₁.₇₅O₃", "is_an_ordered_model_of_an_alloy": true, "strains_along_the_cell_vectors_in_the_plane_percent": [-1.91, -2.04], "principal_strains_in_the_plane_percent": [-2.04, -1.91], "strain_along_the_growth_percent": 1.53, "mean_bonds_A": {"In–O": 2.129, "Ga–O": 1.994, "Ga–O in tetrahedra": 1.839}, "electronic_permittivity_r2scan": 3.8, "share_of_exact_exchange": 0.263, "orbitals_of_the_edges_r2scan": {"valence": {"O 2p": 0.98, "Ga 4p": 0.006, "Ga 3d": 0.006}, "conduction": {"O 2s": 0.313, "O 2p": 0.015, "In 5s": 0.11, "Ga 4s": 0.543, "Ga 4p": 0.017}}, "gap_eV": {"r²SCAN": 2.913, "HSE06": 4.05, "dielectric-dependent hybrid": 4.898, "that hybrid with spin–orbit coupling": 4.898}, "structure_before_relaxing_A": {"symbols": ["O", "O", "O", "O", "O", "O", "O", "O", "O", "O", "O", "O", "In", "Ga", "Ga", "Ga", "Ga", "Ga", "Ga", "Ga"], "cell": [[12.198, 0.0, 0.0], [0.0, 3.023, 0.0], [-1.366996, 0.0, 5.772]], "positions": [[1.8623, 0.0, 0.63492], [7.9613, 1.5115, 0.63492], [5.69889, 0.0, 1.483404], [11.79789, 1.5115, 1.483404], [9.490369, 0.0, 2.522364], [3.391369, 1.5115, 2.522364], [1.340635, 0.0, 3.249636], [7.439635, 1.5115, 3.249636], [5.132114, 0.0, 4.288596], [-0.966886, 1.5115, 4.288596], [8.968704, 0.0, 5.13708], [2.869704, 1.5115, 5.13708], [7.621443, 0.0, 1.812408], [1.522443, 1.5115, 1.812408], [3.209561, 0.0, 3.959592], [9.308561, 1.5115, 3.959592], [10.819946, 0.0, 1.18326], [4.720946, 1.5115, 1.18326], [0.011058, 0.0, 4.58874], [6.110058, 1.5115, 4.58874]]}, "structure_after_relaxing_A": {"symbols": ["O", "O", "O", "O", "O", "O", "O", "O", "O", "O", "O", "O", "In", "Ga", "Ga", "Ga", "Ga", "Ga", "Ga", "Ga"], "cell": [[12.198, 0.0, 0.0], [0.0, 3.023, 0.0], [-1.349658, 0.0, 5.790435]], "positions": [[1.92214, 0.0, 0.662073], [8.059939, 1.5115, 0.503617], [5.522892, -0.0, 1.363412], [11.827659, 1.5115, 1.484424], [9.619721, 0.0, 2.627606], [3.359838, 1.5115, 2.525135], [1.327083, 0.0, 3.239758], [7.484271, 1.5115, 3.388248], [5.104182, 0.0, 4.259282], [-0.878411, 1.5115, 4.378108], [9.078502, 0.0, 5.204921], [2.803703, 1.5115, 5.072175], [7.573809, -0.0, 1.849925], [1.492589, 1.5115, 1.844461], [3.203889, 0.0, 3.908126], [9.423245, 1.5115, 4.047249], [10.834209, -0.0, 1.209082], [4.528437, 1.5115, 1.075986], [0.108168, 0.0, 4.662767], [6.087552, 1.5115, 4.597995]]}}], "superlattice": {"thicknesses_A": {"β-Al₁.₂₅Ga₀.₇₅O₃": 13.7, "β-In₀.₂₅Ga₁.₇₅O₃": 14.5}, "atoms_held": [1, 4, 7, 10, 13, 16, 19, 21, 23, 25, 26, 28, 31, 34, 37, 39, 41, 44, 46, 48, 51, 53, 54, 56, 58, 60, 63, 66, 69, 72, 75, 78, 80, 82, 85, 88, 91, 93, 95, 98], "structure_before_relaxing_A": {"symbols": ["O", "O", "O", "O", "O", "O", "O", "O", "O", "O", "O", "O", "O", "O", "O", "O", "O", "O", "O", "O", "O", "O", "O", "O", "O", "O", "O", "O", "O", "O", "Al", "Al", "Al", "Al", "Al", "Al", "Al", "Al", "Al", "Al", "Al", "Al", "Al", "Ga", "Ga", "Ga", "Ga", "Ga", "Ga", "Ga", "O", "O", "O", "O", "O", "O", "O", "O", "O", "O", "O", "O", "O", "O", "O", "O", "O", "O", "O", "O", "O", "O", "O", "O", "O", "O", "O", "O", "O", "O", "In", "In", "Ga", "Ga", "Ga", "Ga", "Ga", "Ga", "Ga", "Ga", "Ga", "Ga", "Ga", "Ga", "Ga", "Ga", "Ga", "Ga", "Ga", "Ga"], "cell": [[12.198, 0.0, 0.0], [0.0, 3.023, 0.0], [5.262308, 0.0, 28.129728]], "positions": [[1.760746, 0.0, 0.641743], [12.534127, 0.0, 6.103199], [11.109508, 0.0, 11.564655], [7.90791, 1.5115, 0.625101], [6.483291, 1.5115, 6.086557], [5.058672, 1.5115, 11.548013], [5.767199, 0.0, 1.435273], [4.34258, 0.0, 6.896729], [2.917961, 0.0, 12.358185], [11.769643, 1.5115, 1.413314], [10.345024, 1.5115, 6.87477], [8.920405, 1.5115, 12.336226], [9.472149, 0.0, 2.343993], [8.04753, 0.0, 7.805449], [6.622911, 0.0, 13.266905], [3.313379, 1.5115, 2.370609], [1.88876, 1.5115, 7.832065], [12.662141, 1.5115, 13.293521], [1.329025, 0.0, 3.079949], [12.102406, 0.0, 8.541405], [7.474878, 1.5115, 3.093376], [6.050259, 1.5115, 8.554832], [5.020346, 0.0, 4.022249], [3.595727, 0.0, 9.483705], [11.129565, 1.5115, 4.027453], [9.704946, 1.5115, 9.488909], [9.02043, 0.0, 4.876323], [7.595811, 0.0, 10.337779], [2.867001, 1.5115, 4.829412], [13.640382, 1.5115, 10.290868], [7.634719, 0.0, 1.724742], [6.2101, 0.0, 7.186198], [4.785481, 0.0, 12.647654], [1.457033, 1.5115, 1.728372], [12.230414, 1.5115, 7.189828], [10.805795, 1.5115, 12.651284], [3.165473, 0.0, 3.724419], [1.740854, 0.0, 9.185875], [9.287171, 1.5115, 3.753422], [7.862552, 1.5115, 9.214878], [10.83909, 0.0, 1.141029], [9.414471, 0.0, 6.602485], [7.989852, 0.0, 12.063941], [4.740585, 1.5115, 1.143721], [3.315966, 1.5115, 6.605177], [14.089347, 1.5115, 12.066633], [12.130818, 0.0, 4.326753], [10.706199, 0.0, 9.788209], [6.042652, 1.5115, 4.313305], [4.618033, 1.5115, 9.774761], [9.883764, 0.0, 17.21093], [8.534106, 0.0, 23.001366], [3.823563, 1.5115, 17.052474], [14.671905, 1.5115, 22.84291], [13.484516, 0.0, 17.91227], [12.134858, 0.0, 23.702704], [7.591283, 1.5115, 18.033282], [6.241625, 1.5115, 23.823716], [5.383345, 0.0, 19.176463], [16.231687, 0.0, 24.966899], [11.321462, 1.5115, 19.073992], [9.971804, 1.5115, 24.864428], [10.638365, 0.0, 13.99818], [9.288707, 0.0, 19.788616], [7.939049, 0.0, 25.57905], [4.597553, 1.5115, 14.14667], [15.445895, 1.5115, 19.937105], [14.096237, 1.5115, 25.72754], [14.415464, 0.0, 15.017704], [13.065806, 0.0, 20.80814], [11.716148, 0.0, 26.598574], [8.432871, 1.5115, 15.13653], [7.083213, 1.5115, 20.926966], [5.733555, 1.5115, 26.717401], [6.191784, 0.0, 15.963344], [4.842126, 0.0, 21.753778], [15.690468, 0.0, 27.544213], [12.114985, 1.5115, 15.830598], [10.765327, 1.5115, 21.621032], [9.415669, 1.5115, 27.411467], [15.535433, 0.0, 18.398782], [14.185775, 0.0, 24.189218], [9.454213, 1.5115, 18.393318], [8.104555, 1.5115, 24.183754], [12.515171, 0.0, 14.666548], [11.165513, 0.0, 20.456984], [9.815855, 0.0, 26.247419], [6.536527, 1.5115, 14.805671], [5.186869, 1.5115, 20.596106], [16.035211, 1.5115, 26.386542], [6.597833, 0.0, 17.75794], [5.248175, 0.0, 23.548374], [12.490061, 1.5115, 17.624844], [11.140403, 1.5115, 23.415278], [9.41945, 0.0, 15.42119], [8.069792, 0.0, 21.211624], [6.720134, 0.0, 27.00206], [3.200834, 1.5115, 15.356418], [14.049176, 1.5115, 21.146852], [12.699518, 1.5115, 26.937288]]}, "structure_after_relaxing_A": {"symbols": ["O", "O", "O", "O", "O", "O", "O", "O", "O", "O", "O", "O", "O", "O", "O", "O", "O", "O", "O", "O", "O", "O", "O", "O", "O", "O", "O", "O", "O", "O", "Al", "Al", "Al", "Al", "Al", "Al", "Al", "Al", "Al", "Al", "Al", "Al", "Al", "Ga", "Ga", "Ga", "Ga", "Ga", "Ga", "Ga", "O", "O", "O", "O", "O", "O", "O", "O", "O", "O", "O", "O", "O", "O", "O", "O", "O", "O", "O", "O", "O", "O", "O", "O", "O", "O", "O", "O", "O", "O", "In", "In", "Ga", "Ga", "Ga", "Ga", "Ga", "Ga", "Ga", "Ga", "Ga", "Ga", "Ga", "Ga", "Ga", "Ga", "Ga", "Ga", "Ga", "Ga"], "cell": [[12.198, 0.0, 0.0], [0.0, 3.023, 0.0], [5.262308, 0.0, 28.129728]], "positions": [[1.776298, 0.0, 0.6165], [12.534127, 0.0, 6.103199], [11.090301, 0.0, 11.584062], [7.89222, 1.5115, 0.625868], [6.483291, 1.5115, 6.086557], [5.060556, 1.5115, 11.564936], [5.756199, 0.0, 1.389911], [4.34258, 0.0, 6.896729], [2.915721, 0.0, 12.39054], [11.780227, 1.5115, 1.409197], [10.345024, 1.5115, 6.87477], [8.9051, 1.5115, 12.365015], [9.470012, -0.0, 2.343076], [8.04753, 0.0, 7.805449], [6.644103, 0.0, 13.289593], [3.315497, 1.5115, 2.358909], [1.88876, 1.5115, 7.832065], [12.667885, 1.5115, 13.291118], [1.329504, 0.0, 3.069525], [12.102406, 0.0, 8.541405], [7.469696, 1.5115, 3.087305], [6.050259, 1.5115, 8.554832], [5.023746, -0.0, 4.007327], [3.595727, 0.0, 9.483705], [11.129042, 1.5115, 4.022823], [9.704946, 1.5115, 9.488909], [9.02043, 0.0, 4.876323], [7.599931, -0.0, 10.344646], [2.867001, 1.5115, 4.829412], [13.645741, 1.5115, 10.29555], [7.62659, 0.0, 1.724939], [6.2101, 0.0, 7.186198], [4.789597, 0.0, 12.680475], [1.466238, 1.5115, 1.70571], [12.230414, 1.5115, 7.189828], [10.778981, 1.5115, 12.684654], [3.163446, 0.0, 3.718928], [1.740854, 0.0, 9.185875], [9.286768, 1.5115, 3.753671], [7.862552, 1.5115, 9.214878], [10.850123, 0.0, 1.153754], [9.414471, 0.0, 6.602485], [7.996599, 0.0, 12.076302], [4.722525, 1.5115, 1.108998], [3.315966, 1.5115, 6.605177], [14.099041, 1.5115, 12.07271], [12.130818, 0.0, 4.326753], [10.707035, -0.0, 9.802538], [6.042652, 1.5115, 4.313305], [4.621011, 1.5115, 9.788746], [9.871501, 0.0, 17.208064], [8.534106, 0.0, 23.001366], [3.84589, 1.5115, 17.041939], [14.671905, 1.5115, 22.84291], [13.484516, 0.0, 17.91227], [12.135201, -0.0, 23.697301], [7.591283, 1.5115, 18.033282], [6.250356, 1.5115, 23.825512], [5.383345, 0.0, 19.176463], [16.215618, 0.0, 24.95549], [11.321462, 1.5115, 19.073992], [9.97939, 1.5115, 24.874401], [10.634466, 0.0, 14.011566], [9.288707, 0.0, 19.788616], [7.965071, 0.0, 25.59755], [4.614884, 1.5115, 14.02373], [15.445895, 1.5115, 19.937105], [14.094375, 1.5115, 25.759786], [14.432859, -0.0, 15.069955], [13.065806, 0.0, 20.80814], [11.750393, 0.0, 26.589343], [8.398249, 1.5115, 15.128982], [7.083213, 1.5115, 20.926966], [5.707648, 1.5115, 26.643879], [6.172132, 0.0, 15.932477], [4.842126, 0.0, 21.753778], [15.695349, 0.0, 27.568865], [12.106623, 1.5115, 15.841414], [10.765327, 1.5115, 21.621032], [9.505012, 1.5115, 27.461098], [15.535433, 0.0, 18.398782], [14.177329, -0.0, 24.195935], [9.454213, 1.5115, 18.393318], [8.117437, 1.5115, 24.184732], [12.529939, 0.0, 14.693333], [11.165513, 0.0, 20.456984], [9.843652, -0.0, 26.270075], [6.497127, 1.5115, 14.75928], [5.186869, 1.5115, 20.596106], [16.010853, 1.5115, 26.384215], [6.589647, -0.0, 17.737982], [5.248175, 0.0, 23.548374], [12.496513, 1.5115, 17.629363], [11.140403, 1.5115, 23.415278], [9.397384, 0.0, 15.424639], [8.069792, 0.0, 21.211624], [6.680841, 0.0, 26.947883], [3.264133, 1.5115, 15.316838], [14.049176, 1.5115, 21.146852], [12.707452, 1.5115, 26.992388]]}}, "run_times": ["r²SCAN relaxation of a strained layer in the DFT code, 2 runs (20 atoms): 33 to 52 s each on 16 vCPUs (AMD EPYC).", "r²SCAN bands and permittivity of a strained layer in the DFT code, 2 runs (20 atoms): 58 to 164 s each on 16 vCPUs (AMD EPYC, Intel Xeon).", "r²SCAN, HSE06, dielectric-dependent hybrid and spin–orbit levels of a strained layer in the DFT code, 2 runs (20 atoms): 90 to 177 s each on 16 vCPUs (AMD EPYC, Intel Xeon).", "r²SCAN relaxation of the superlattice (100 atoms): 82 s on 16 vCPUs (AMD EPYC)."]}